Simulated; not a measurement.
{"defect": "interstitial O", "stack": "monoclinic HfO₂(010) between Mo(110) electrodes with 5.6 more O per nm²", "series": ["Interstitial O, in a stack of monoclinic HfO₂(010) between Mo(110) electrodes with 5.6 more O per nm², by its depth"], "model": "The clean cell has 255 atoms and an area of 107 Å², with sides of 10.6 and 10.2 Å. It repeats the electrode and the oxide with no vacuum, so it's a shorted capacitor with two interfaces, whose outer planes of metal are 21.5 Å apart. The electrode is 5 atomic planes of bcc Mo(110). It's strained by +2.5% and −1.0% in the plane, to fit the oxide, which has r²SCAN's lattice. The oxide has 6 O atoms beyond its formula for each interface. From interface 1 to 2, its planes of 8 cations have 14, 16, 16, 16, 16, 16, 16 and 14 O atoms before, between and after them. The learned potential PET-MAD annealed its faces from 2200 K, with springs that kept the electrode whole and the layers from mixing. r²SCAN took the lowest of 3 such stacks, tried 14 local disturbances on it (none of the last round lowered it by over 0.06 eV), and relaxed its atoms and period. It is one model, and a real interface has many structures.", "method": "Plane-wave PAW DFT, with waves that fade out about a cutoff of 510 eV and end at 561, a shifted 2×2×1 k-mesh and 0.2 eV of Gaussian smearing, extrapolated to none. The meta-GGA r²SCAN and the screened hybrid HSE06 each relaxed all the atoms, and the meta-GGA LAK is a single point on r²SCAN's structures. Each functional's last run had a search for lower electronic states, and a free spin unless a note says otherwise. A hybrid gives the oxide the widest gap of these, and is the least suited to the metal. The learned potential PET-MAD relaxed 39 starts at this site. r²SCAN relaxed 3 of the resulting forms, and then the lowest with its ions moved as for a higher and a lower charge. HSE06 began from r²SCAN's lowest, from any near rival of another charge, and with those moves if a level lay near the Fermi level. Before r²SCAN's lowest form was chosen, another learned potential relaxed 64 distortions of the best so far, and r²SCAN relaxed 2 of the new forms that it gave. The lattice is the clean stack's. Every formation energy includes r²SCAN's step to a 4×4×1 mesh, which is −0.00 eV. The oxide's band edges are its bulk's in the same functional, lined up by the potential at its inner atoms. The cell is neutral, so any charge on the defect comes from the electrodes, whose Fermi level sets it. Every value is for this cell's 9.4 × 10¹³ defects per cm², with no correction to a lone defect. Inside the oxide that density favours smaller charges, lowers a positive defect's levels and raises a negative one's. No value has vibrations or temperature.", "known_errors": "Against 10 measured barriers for electrons, in stacks with stoichiometric interfaces, HSE06 was 1.34 eV off on average (42% of their size), mostly too low. That failed our check, as it did no better between like cases than predicting no change. Against 8 measured barriers for electrons, in stacks with oxidised interfaces, HSE06 was 0.80 eV off on average (25% of their size), mostly too low. That failed our check, as it did no better between like cases than predicting no change. A defect's shift of the barrier had the measured sign in 9 of 9 cases in HSE06, as a median over sites, though 7 of those medians were under 0.1 eV. No formation energy or size of a shift was checked. Where this model's barriers differ from a real gate's, a defect inside the oxide can take another charge there, and its energy differs by about its charge times that. In r²SCAN, doubling the cell's area (at one k-point) lowered the formation energies of charged defects inside the oxide by 0.07 to 0.21 eV in HfO₂ (four cases, averaging 3.5% of their mean size) and by 0.4 to 0.5 eV in SiO₂ (three, 23%). It moved two in amorphous Al₂O₃ by −0.1 and +0.7 eV, the second of which had rebuilt the small cell's glass, and two at an interface by up to 0.06 eV. A harder search, from other random starts, agreed within 0.02 eV in 22 of 23 sampled cases, and lowered one O vacancy in a glass by 1.4 eV (23%). Both used only PET-MAD. Further starts from another learned potential lowered 5 of 50 cases by over 0.1 eV, by a median of 0.4 eV (19%) and up to 4.8, and the method says whether this case had those. No search annealed, so a lower form can still be missed, above all in a glass.", "notes": ["In HSE06 and r²SCAN the bonding also changed over 5 Å from the defect (Mo71–O77 and Hf108–O129), which is particular to this model, and the bands' shifts include that dipole. Atoms there moved by up to 2.8 Å, so in another cell the energy could differ by half an eV or more.", "By a continuum model that is good to about a factor of two, with a charge of −2 its periodic copies raise the formation energy by roughly 0.2 eV, against a lone defect's between the same electrodes.", "Only places within 3 to 4 Å of one void were tried."], "conventions": "A formation energy exchanges atoms with O₂ molecules. Edges and peaks count from the Fermi level, and the near atoms' places from the defect, with z rising through the oxide from interface 1 to 2. The barrier runs from the Fermi level to the oxide's conduction edge, and HSE06's is for its own relaxed stack. The bands' shift fades towards a far electrode because the two are shorted. A peak is one in the density of Kohn–Sham states on the oxide's atoms near the defect, between −5 and +2.8 eV, and isn't a charge transition level. An orbital of both spins that lay wholly on those atoms would count as two states. The defect's charge state counts from the clean site, and is inferred from the count of electrons, the spin and the electrode's gain of Bader electrons, where those agree. Other charge states are given if they were found within 0.7 eV in r²SCAN, or 0.35 in HSE06. The electrode's gain is a tenth to four fifths of the charge, since the oxide's polarisation offsets part of it, and its outer layer can take part.", "formation_energy_eV": {"HSE06": -1.78, "LAK": -2.09, "r²SCAN": -2.15}, "inferred_charge_state": {"HSE06": "−2", "LAK": "−2", "r²SCAN": "−2"}, "electron_barrier_of_the_clean_interface_eV": {"HSE06": 1.67, "LAK": 1.47, "r²SCAN": 1.32}, "agreement_of_the_functionals": {"formation_energy": "the same sign in all, with a spread of 0.37 eV, or 18% of its mean size"}, "relaxed_structure": {"HSE06": {"bonds_angstrom": {"O256": {"Hf109": 2.05, "Hf133": 2.08, "Hf112": 2.09}}, "new_bonds_between_host_atoms_angstrom": {"Mo71–O77": 2.35, "Hf85–O104": 2.83, "Hf88–O116": 2.13, "Hf108–O129": 2.04, "Hf112–O116": 2.06, "Hf113–O117": 2.04, "O117–Hf137": 2.04, "O129–Hf132": 2.01}, "broken_bonds_angstrom": {"Hf109–O117": 3.67, "Hf112–O117": 4.8, "Hf113–O116": 4.36, "O116–Hf132": 3.62, "O129–Hf133": 4.76, "O129–Hf137": 3.67}, "largest_move_of_a_host_atom_angstrom": {"within 5 Å": 2.74, "beyond": 2.76}, "near_atoms_angstrom": {"O256": [0.0, 0.0, 0.0], "Hf109": [-0.19, -1.67, -1.19], "Hf133": [-0.94, 1.11, 1.49], "Hf112": [1.77, 0.81, -0.76], "O126": [0.41, 2.49, 0.48], "O104": [1.05, -0.39, -2.42], "O128": [2.46, 0.16, 1.08], "O93": [-1.4, -0.55, -2.35], "O117": [-2.68, 0.07, 0.87], "O124": [1.26, -2.52, 0.44], "O141": [-0.97, -0.62, 2.62], "O121": [-1.4, -2.53, 0.4], "O96": [0.24, 2.02, -2.13], "O116": [3.05, -0.74, -1.24], "O123": [-2.21, 2.51, 0.47], "Hf136": [2.54, -1.66, 1.96], "O144": [0.29, 1.98, 3.02]}}, "r²SCAN": {"bonds_angstrom": {"O256": {"Hf109": 2.06, "Hf133": 2.07, "Hf112": 2.09}}, "new_bonds_between_host_atoms_angstrom": {"Hf85–O104": 2.8, "Hf88–O116": 2.13, "Hf108–O129": 2.03, "Hf112–O116": 2.07, "Hf113–O117": 2.03, "O117–Hf137": 2.04, "O129–Hf132": 2.0}, "broken_bonds_angstrom": {"Hf109–O117": 3.68, "Hf112–O117": 4.8, "Hf113–O116": 4.35, "O116–Hf132": 3.62, "O129–Hf133": 4.76, "O129–Hf137": 3.67}, "largest_move_of_a_host_atom_angstrom": {"within 5 Å": 2.74, "beyond": 2.75}}}, "other_minima_without_the_electronic_search": {"HSE06": [{"eV_higher": 0.17, "bonded_to": "three Hf"}, {"eV_higher": 0.47, "bonded_to": "three Hf"}], "r²SCAN": [{"eV_higher": 0.2, "bonded_to": "three Hf"}, {"eV_higher": 0.48, "bonded_to": "three Hf"}, {"eV_higher": 3.89, "bonded_to": "three Hf and one O"}]}, "electrons": {"HSE06": {"oxide_edges_nearest_the_defect_in_the_clean_stack_eV": {"valence": -4.04, "conduction": 1.64}, "those_edges_as_the_layer_of_defects_shifts_them_eV": {"valence": -3.6, "conduction": 2.08}, "peaks_that_it_adds_in_that_gap": [{"eV": -3.42, "state": "filled", "states_on_the_near_atoms": 2.3, "mostly_on": ["O116", "O104", "O93"]}], "bader_electrons_gained_by_the_electrode": -0.85, "bader_charges": {"O256": -1.35, "Hf109": 2.76, "Hf133": 2.78, "Hf112": 2.77}, "their_changes_from_the_clean_stack": {"Hf109": -0.01, "Hf133": 0.0, "Hf112": 0.0}, "spin_on_the_near_atoms_muB": 0.0, "shift_of_the_oxide's_bands_eV_by_distance_from_that_interface": {"4 Å": 0.35, "8 Å": 0.42, "12 Å": 0.32, "15 Å": 0.22, "17 Å": 0.11}}, "LAK": {"oxide_edges_nearest_the_defect_in_the_clean_stack_eV": {"valence": -3.36, "conduction": 1.44}, "those_edges_as_the_layer_of_defects_shifts_them_eV": {"valence": -2.93, "conduction": 1.88}, "peaks_that_it_adds_in_that_gap": [{"eV": -2.71, "state": "filled", "states_on_the_near_atoms": 2.4, "mostly_on": ["O116", "O104", "O93"]}], "bader_electrons_gained_by_the_electrode": -0.83, "bader_charges": {"O256": -1.36, "Hf109": 2.76, "Hf133": 2.78, "Hf112": 2.77}, "their_changes_from_the_clean_stack": {"Hf109": -0.01, "Hf133": 0.0, "Hf112": 0.0}, "spin_on_the_near_atoms_muB": 0.0, "shift_of_the_oxide's_bands_eV_by_distance_from_that_interface": {"4 Å": 0.36, "8 Å": 0.42, "12 Å": 0.31, "15 Å": 0.21, "17 Å": 0.11}}, "r²SCAN": {"oxide_edges_nearest_the_defect_in_the_clean_stack_eV": {"valence": -3.29, "conduction": 1.29}, "those_edges_as_the_layer_of_defects_shifts_them_eV": {"valence": -2.87, "conduction": 1.71}, "peaks_that_it_adds_in_that_gap": [{"eV": -2.67, "state": "filled", "states_on_the_near_atoms": 2.3, "mostly_on": ["O116", "O104", "O93"]}], "bader_electrons_gained_by_the_electrode": -0.78, "bader_charges": {"O256": -1.33, "Hf109": 2.71, "Hf133": 2.73, "Hf112": 2.72}, "their_changes_from_the_clean_stack": {"Hf109": -0.01, "Hf133": 0.0, "Hf112": 0.0}, "spin_on_the_near_atoms_muB": 0.0, "shift_of_the_oxide's_bands_eV_by_distance_from_that_interface": {"4 Å": 0.34, "8 Å": 0.4, "12 Å": 0.3, "15 Å": 0.2, "17 Å": 0.1}}}, "run_times": ["search of the defect's forms with the learned potential PET-MAD (256 atoms): 371 s on 16 vCPUs (AMD EPYC).", "relaxation with r²SCAN (255 atoms): 154 s on 16 vCPUs (AMD EPYC).", "single point with r²SCAN, 2 runs (255 atoms): 282 to 1,104 s each on 32 vCPUs (AMD EPYC).", "relaxation with r²SCAN, 7 runs (256 atoms): 416 to 1,843 s each on 32 vCPUs (AMD EPYC, Intel Xeon).", "relaxations with a learned potential, and not DFT (256 atoms): 11 s on one shared H100.", "single point with r²SCAN, 4 runs (256 atoms): 20 to 68 s each on one H100.", "relaxation with r²SCAN (255 atoms): 40 s on one H100.", "single point with HSE06, 3 runs (255 to 256 atoms): 253 to 285 s each on one H100.", "relaxation with HSE06 (255 atoms): 40 s on one H200.", "single point with HSE06 (255 atoms): 215 s on one H200.", "relaxation with HSE06, 4 runs (255 to 256 atoms): 42 to 91 s each on one H100.", "single point with LAK (255 atoms): 1,455 s on 32 vCPUs (AMD EPYC).", "single point with LAK, 3 runs (256 atoms): 81 to 83 s each on one H100."]}